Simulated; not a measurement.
{"formula": "EuBiW2O9", "space_group": "Pnma", "property": "relaxed structure and ground state", "method": {"name": "B3LYP", "program": "dft", "in_general": "The crystal is relaxed with density functional theory in a plane-wave PAW code, using B3LYP, a hybrid functional that was fitted to molecules, with a fifth of exact exchange, with spin. DFT starts from a learned potential's guess (PET-MAD or PET-OMat) where that lies near the starting structure, and from the starting structure too where the guess goes far. A few collinear magnetic orders are tried wherever a moment survives, and the relaxation keeps the starting symmetry unless such an order lowers it. All this is at 0 K, for perfectly ordered crystals, without zero-point energy, spin–orbit coupling, a Hubbard U or long-range dispersion forces. Here r²SCAN relaxes each crystal first and searches its magnetic orders. B3LYP then relaxes it again on a coarser k-mesh, and its energy is corrected to the usual mesh by the change that r²SCAN shows between the two. In HSE06, where we tested it, that leaves an error of about 2 meV per atom in an insulator, and up to 20 in a metal. Where both functionals give a crystal no moments and a gap of over 0.15 eV, and r²SCAN shows that the coarser mesh displaces its structure, that is corrected in the same way.", "caveats": ["Spin–orbit coupling, which is left out, may narrow this gap. In our tests on 266 insulators with bismuth, pooled over methods from PBE and r²SCAN to hybrids and G₀W₀, it took 0.45 eV off the gap in the median, and up to 1.7."]}, "notes": ["Eu's 4f electrons are in the valence. Functionals often place such levels poorly, and we haven't tested B3LYP on them."], "caution": "Some of these results are doubtful; see the notes after them.", "values": {"volume_Å3_per_atom": 14.59, "density_g_per_cm3": 7.64, "formation_energy_eV_per_atom": -2.368, "band_gap_eV": 2.66, "least_direct_gap_eV": 2.69, "magnetic_order": "ferromagnetic", "net_spin_moment_μB_per_formula_unit": 6.0, "largest_atomic_spin_moment_μB": 5.89}, "structure": {"cell": {"a": 32.794, "b": 5.733, "c": 4.034}, "sites": [["Eu", "4c", 0.1675, 0.25, 0.2262], ["Bi", "4c", 0.0261, 0.25, 0.8067], ["W", "4c", 0.2936, 0.25, 0.2902], ["W", "4c", 0.4206, 0.25, 0.7869], ["O", "4c", 0.2404, 0.25, 0.2183], ["O", "4c", 0.2972, 0.25, 0.7307], ["O", "4c", 0.4262, 0.25, 0.2272], ["O", "8d", 0.0294, 0.525, 0.2249], ["O", "8d", 0.1125, 0.5064, 0.2259], ["O", "8d", 0.1795, 0.0229, 0.7212]], "relaxed_in": "B3LYP", "starting_structure": "a measured one from the Crystallography Open Database", "before_relaxation": {"space_group": "Pnma", "cell": {"a": 32.295, "b": 5.652, "c": 3.985}, "sites": [["Eu", "4c", 0.1667, 0.25, 0.2364], ["Bi", "4c", 0.0276, 0.25, 0.794], ["W", "4c", 0.294, 0.25, 0.3002], ["W", "4c", 0.422, 0.25, 0.7976], ["O", "4c", 0.2414, 0.25, 0.226], ["O", "4c", 0.2984, 0.25, 0.742], ["O", "4c", 0.4269, 0.25, 0.243], ["O", "8d", 0.0281, 0.5237, 0.2357], ["O", "8d", 0.1114, 0.5047, 0.2329], ["O", "8d", 0.1788, 0.0254, 0.7294]]}}, "measured": ["The calculation began from the structure of COD 7016236 (Li et al., Dalton Transactions, 2011, doi:10.1039/c1dt10460h)."], "notes_on_the_results": {"notes": ["Relaxed EuBiW₂O₉: space group Pnma, 52 atoms in the primitive cell, 14.59 Å³ per atom, 7.64 g/cm³", "Neighbours: Eu has 7 O at 2.33 to 2.45 Å [2 more O at 3.09 Å]. Bi has 6 O (2 at 2.23, 2 at 2.31 and 2 at 2.83 Å) [2 more O at 3.28 Å]. W1 has 5 O (4 at 1.77 to 1.82 and 1 at 2.26 Å) [WO₅ trigonal bipyramid]. W2 has 6 O (3 at 1.79, 2 at 2.10 and 1 at 2.27 Å) [WO₆ octahedron, uneven bonds, angles 76 to 103°]. O1 and O5 have 1 W at 1.77 to 1.79 Å and 1 Eu at 2.33 to 2.39 Å. O2 and O3 have 2 W (1 at 1.78 to 1.79 and 1 at 2.26 to 2.27 Å) (169 to 173° apart). O4 has 1 W at 2.10 Å and 3 Bi (1 at 2.23, 1 at 2.31 and 1 at 2.83 Å). O6 has 1 W at 1.82 Å and 2 Eu at 2.42 and 2.45 Å. The shortest Bi–W distance is 3.48 Å, Eu–W 3.60 Å and Bi–Bi 3.68 Å.", "DFT ends in this structure both from the starting structure and from a learned potential's guess. Those two relaxations were in r²SCAN, from whose result B3LYP went on.", "Formation energy: −2.368 eV per atom, from distorted bcc Eu (space group Cmme, antiferromagnetic in the lowest state that our search found in B3LYP), rhombohedral Bi (space group R-3m), bcc W (space group Im-3m) and O₂ molecules.", "A moment of about 6 μB marks Eu as trivalent, or nearly so. The real trivalent ion has no moment in its ground state, since its orbital moment, which is left out here, cancels its spin. Functionals also tend to put its one empty majority-spin 4f level too low, which can make a gap far too narrow.", "Magnetism: undecided, since B3LYP can't rank its best parallel and opposed orders. The results here are for the one that is ferromagnetic, with a net moment of 6.00 μB per formula unit (μ₀M = 0.369 T). The moments within atomic spheres, whose radii are about 0.4 of each atom's shortest bond and so grow with it, are Eu 5.89 μB. r²SCAN searched the magnetic orders from five collinear starts, and its best with opposed spins was then relaxed in B3LYP too. In B3LYP that lies within 0.1 meV per Eu of parallel spins, which is too little to rank them.", "r²SCAN had relaxed the crystal to 14.09 Å³ per atom.", "Band gap (B3LYP): 2.66 eV, indirect, from a point near k = (0.5, 0.31, 0.5) to a point near k = (0, 0.33, 0.25). Both edges belong to the majority spin. The least direct gap within one spin is 2.69 eV, at a point near k = (0, 0.33, 0.5). Spin–orbit coupling, which is left out, may narrow this gap. In our tests on 266 insulators with bismuth, pooled over methods from PBE and r²SCAN to hybrids and G₀W₀, it took 0.45 eV off the gap in the median, and up to 1.7. On this structure r²SCAN's gap is 0.19 eV, from a point near k = (0.5, 0.31, 0.5) to a point near k = (0, 0.31, 0.06), and its least direct gap within one spin is 0.28 eV. Here k is in the reciprocal axes of the conventional cell."], "on_the_method": {"caveats": ["A moment of about 6 μB marks Eu as trivalent, or nearly so. The real trivalent ion has no moment in its ground state, since its orbital moment, which is left out here, cancels its spin. Functionals also tend to put its one empty majority-spin 4f level too low, which can make a gap far too narrow."]}}, "run_times": {"this_calculation": ["The learned potential PET-OMat, first guess at the structure, which DFT may not use (52 atoms): 15 s on 4 vCPUs (AMD EPYC).", "r²SCAN single point, 14 runs (52 atoms, spin-polarised): from 41 s (35 k-points, light settings) to 3.6 min (56 k-points) on 16 vCPUs, summing to 24 min.", "r²SCAN single point, 2 runs (52 atoms, 8 k-points, spin-polarised): 43 to 61 s each on 4 vCPUs (AMD EPYC).", "r²SCAN relaxation, 2 runs (52 atoms, spin-polarised): 1.7 min (20 k-points, 8 steps) and 2.2 min (60 k-points, 11 steps) on 16 vCPUs.", "B3LYP single point, 3 runs (52 atoms, spin-polarised): from 68 s to 2.3 min (both of those: 8 k-points) on 32 vCPUs, summing to 4.8 min.", "PBEsol+U single point, 4 runs (52 atoms, 12 k-points, spin-polarised): 58 s to 2.2 min each on 4 vCPUs, summing to 5.6 min.", "PBEsol+U search for the lowest filling of the orbitals, 2 runs (52 atoms, 12 k-points, spin-polarised, light settings): 5.3 to 11 min each on 16 vCPUs (Intel Xeon).", "B3LYP single point, 2 runs (52 atoms, 8 k-points, spin-polarised): 8.0 to 9.1 min each on 32 vCPUs (AMD EPYC).", "B3LYP relaxation, 2 runs (52 atoms, 8 k-points, spin-polarised, 7 steps): 3.5 to 8.7 min each on 32 vCPUs.", "r²SCAN single point with band energies, 2 runs (52 atoms, 56 k-points, spin-polarised): 5.3 min (bands at 24 k-points) and 6.6 min (bands at 73 k-points) on 16 vCPUs (Intel Xeon).", "B3LYP single point with band energies (52 atoms, 12 k-points, bands at 4 k-points, spin-polarised): 2.4 min on 32 vCPUs (AMD EPYC).", "Together these used 35 vCPU-hours."]}}